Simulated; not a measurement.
{"formula": "Rb4ThMo4O16", "space_group": "C2/c", "property": "point defect", "of": {"defect": "Th on Rb's site", "site": ["Rb", "8f", 0.1106, 0.2483, 0.2058]}, "method": {"name": "r²SCAN supercell at one k-point, searched from several starting structures in PBEsol, corrected for its size, and set against HSE06's band edges", "program": "VASP 6.6.1, with our DFT code for the band edges and the permittivity, and pydefect 0.10.1 for the correction"}, "notes": ["Where Th has a partly filled d or f shell, its levels are less sure, since r²SCAN misplaces such a shell.", "The remaining notes are on the crystal's structure and ground state.", "In a wide-gap oxide of Ti, V, Nb, Ta, Mo or W, the gap in r²SCAN is typically 0 to 15% below the measured edge of absorption, by our tests."], "caution": "Some of these results are doubtful; see the notes after them.", "values": {"host_band_gap_eV": 5.15, "stable_charges": [3, 2, 1, 0], "further_charges_may_be_stable": true, "transition_levels": [{"charges": "+3/+2", "above_valence_band_eV": 3.61, "below_conduction_band_eV": 1.54}, {"charges": "+2/+1", "above_valence_band_eV": 3.76, "below_conduction_band_eV": 1.38}, {"charges": "+1/0", "above_valence_band_eV": 4.33, "below_conduction_band_eV": 0.82}], "formation_energy_with_fermi_level_at_valence_band_top_eV": {"+3": -7.71, "+2": -4.1, "+1": -0.34, "0": 3.99}, "formation_energy_with_fermi_level_in_mid_gap_eV": 0.01, "growth_for_these_energies": {"favours_the_defect": "most", "chemical_potentials_from_elements_at_0_K_eV": {"Th": -7.59, "Rb": -2.35}, "in_equilibrium_with": ["solid Rb₈ThMo₆O₂₄ from the Materials Project", "solid MoO₂ from the Materials Project", "solid ThO₂ from the Materials Project"]}, "opposite_growth": {"chemical_potentials_from_elements_at_0_K_eV": {"Th": -10.82, "Rb": -3.16}, "in_equilibrium_with": ["O₂ gas at 1000 K and 1 bar", "solid Rb₈ThMo₆O₂₄ from the Materials Project", "solid Rb₂Mo₂O₇ from the Materials Project"], "adds_to_formation_energy_eV": 2.42}, "unpaired_electrons": {"+3": 0, "+2": 1, "+1": 2, "0": 3}, "capture_of_a_carrier": {"charge_before": 2, "captures": "hole", "zero_phonon_line_eV": 3.61, "relaxation_energy_eV": 1.28, "mean_phonon_energy_meV": 65, "huang_rhys_factor": null, "classical_barrier_to_nonradiative_capture_eV": 1.05, "emission_peak_if_radiative_eV": 2.33, "emission_width_at_300_K_eV": 0.74}}, "structure": {"cell": {"a": 26.921, "b": 6.39, "c": 11.408, "beta": 114.05}, "sites": [["Rb", "8f", 0.1106, 0.2483, 0.2058], ["Rb", "8f", 0.2253, 0.2523, 0.6494], ["Th", "4e", 0, 0.7475, 0.25], ["Mo", "8f", 0.0509, 0.2453, 0.474], ["Mo", "8f", 0.1637, 0.2176, 0.9182], ["O", "8f", 0.0027, 0.0535, 0.381], ["O", "8f", 0.0318, 0.362, 0.5919], ["O", "8f", 0.0554, 0.4408, 0.3678], ["O", "8f", 0.0911, 0.1583, 0.8393], ["O", "8f", 0.114, 0.1328, 0.5546], ["O", "8f", 0.1806, 0.4221, 0.8389], ["O", "8f", 0.1834, 0.2852, 0.0804], ["O", "8f", 0.1976, 0.01, 0.4051]], "relaxed_in": "r²SCAN", "starting_structure": "a measured one from the Crystallography Open Database"}, "ground_state": {"method": "r²SCAN", "program": "our DFT code", "energy_above_hull_meV_per_atom": 0, "magnetic_order": "none"}, "notes_on_the_results": {"notes": ["Charges from +3 to −1 were calculated, in a supercell of 100 atoms whose images lie 12.8 Å apart. There, at one mean-value k-point, away from Γ, VASP relaxed 25 defect structures with PBEsol, and then, with r²SCAN, the best at each charge that the defect held. A relaxation stops, often at its first step in the second functional, once it is predicted to gain under 4 meV more in the first or 8 meV in the second, and that gain is counted. One that runs out of steps may have up to 50 meV left. The size correction (after Kumagai and Oba) uses a static permittivity of 7.3 to 10.3 by axis. Of two sites it is on the one that is lowest at a charge of +3, by 0.02 eV in PBEsol. Its other charges were started only there, and on another site its levels may differ.", "Aligned by the mean electrostatic potential, HSE06's valence-band top lies 0.71 eV below r²SCAN's, and its conduction-band bottom 0.37 eV above r²SCAN's, whose gap is 4.06 eV with the supercell's settings. These values leave out spin–orbit coupling, which hardly changes the ground state's gap. Unless it is said below, a deep level stays put while those edges move, so its depth changes by that edge's shift.", "At a charge of +3, it has 8 O at 2.29 to 2.69 Å, where Rb had 8 O at 2.82 to 3.18 Å, and lies 0.3 Å off the site, and 2 O atoms have moved 0.8 to 1.0 Å towards the defect's site. At a charge of +2, with one unpaired electron and 72% of the atoms' spin on one Mo, it has 8 O at 2.33 to 2.72 Å, where Rb had 8 O at 2.82 to 3.18 Å, and lies 0.3 Å off the site, and 5 O atoms have moved 0.7 to 0.9 Å towards the defect's site. At a charge of +1, with two unpaired electrons and 80% of the atoms' spin on two Mo, it has 8 O at 2.32 to 2.67 Å, where Rb had 8 O at 2.82 to 3.18 Å, and lies 0.3 Å off the site, and 7 O atoms have moved 0.7 to 0.9 Å off their sites. At a charge of 0, with three unpaired electrons and 79% of the atoms' spin on three Mo, it has 8 O at 2.28 to 2.68 Å, where Rb had 8 O at 2.82 to 3.18 Å, and lies 0.3 Å off the site, and 6 O atoms have moved 0.7 to 1.0 Å off their sites. At a charge of −1, with four unpaired electrons and 81% of the atoms' spin on four Mo, it has 8 O at 2.30 to 2.71 Å, where Rb had 8 O at 2.82 to 3.18 Å, and lies 0.5 Å off the site, and 5 O atoms have moved 0.7 to 0.9 Å off their sites.", "At a charge of +2 the defect can capture a hole from the valence-band top, which frees 3.61 eV. The atoms then move, by 6.8 amu^½ Å in mass-weighted distance, and give 1.28 eV to phonons, so the emission peaks at 2.33 eV. Of that relaxation, 0.29 eV is the correction for the cell's size, mostly for the ions' polarisation beyond it. The motion and its forces are only those within the cell. By the forces that set off that motion, the phonons' mean energy is 65 meV, and so the Huang–Rhys factor is 20. That makes the band 0.68 eV wide at half its height in the cold, and 0.74 eV at 300 K. The two states' parabolas cross 1.1 eV up, which is the classical barrier to capture without light. Any error in HSE06's gap passes into these energies. Stiff modes rule the phonons' mean energy, and far softer ones the atoms' motion, so that Huang–Rhys factor can't be trusted. The hole is taken from its band's edge, though by this method it first traps itself in this crystal, by 0.89 eV, which would lower the zero-phonon line by as much. In our tests in GaN, this method's emission peaks were 0.15 to 0.9 eV too low.", "At a charge of −1, but for the move of the conduction-band bottom to HSE06's, electrons are bound hardly more deeply than in the perfect crystal, if at all, and may lie on the host. So that charge isn't counted. Whether a charge more negative than 0 is stable isn't known, since that turns on an energy that this method can't give.", "These numbers aren't settled, and are only for information. With the Fermi level at the valence-band top, the formation energy came out at 8.39 eV at a charge of −1. Counted from the valence-band top, the runs put the level (0/−1) at 4.40 eV.", "O₂ is taken as no richer than at 1000 K and 1 bar, and all else is at 0 K. With the Fermi level less than 2.57 eV above the valence-band top its energy is below zero, so it would form until it had pushed the Fermi level back.", "The size correction reaches 1.9 eV, so the energy at a charge of +3 is less sure. The charge +2 is stable by only 0.08 eV, which is within this method's error, so it may not be stable at all. Each charge's spin was chosen at a k-point that splits degenerate levels, and in PBEsol unless another came close there, so a higher one may be the true one. Only the nearest neighbours are listed, so longer bonds may be left out. In such a compound of Mo, HSE06's gap may be too wide as well as too narrow, and the levels' depths err with it. The edges' error also passes into the formation energies of charged states, and of those with a shallow or localised carrier."], "on_the_method": {"known_error": "This sort of defect wasn't checked systematically, but donors' levels deeper than 0.1 eV were 0.4 eV from measured ones on average, and anion vacancies' 0.6 eV; formation energies were 0.5 eV off for Schottky and Frenkel pairs, nearly all in halides, and a like calculation of neutral oxygen vacancies was 0.8 eV off."}}, "run_times": {"this_property": ["Our DFT code, r²SCAN single point (50 atoms, 15 k-points): 12 s on 16 vCPUs (AMD EPYC).", "Our DFT code, HSE06 single point with band energies (50 atoms, 9 k-points, bands at 4 k-points): 6.1 min on 32 vCPUs (AMD EPYC).", "Our DFT code, r²SCAN single point with band energies (50 atoms, 36 k-points, bands at 4 k-points): 22 s on 16 vCPUs (AMD EPYC).", "Our DFT code, r²SCAN DFPT Γ-point phonons, permittivity and Born charges with their ground state (50 atoms, 15 k-points, further k-points of its own for the field's response): 4.4 min on 16 vCPUs (AMD EPYC).", "pydefect, finite-size charge corrections, 27 runs: 2 to 4 s each on 4 vCPUs, summing to 71 s.", "Its runs, timed or not, include those on the perfect crystal, and any on an element, but not those behind its hull of competing phases."]}}